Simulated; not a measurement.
{"formula": "Cr2Ni3Rh4", "space_group": "C2/m", "property": "magnetocrystalline anisotropy and orbital moments", "method": {"name": "r²SCAN with spin–orbit coupling, in the projected form, by second variation, summed by tetrahedra, without the spins' canting", "program": "dft", "known_error": "On 20 ferromagnetic metals in our tests, given their measured structures and orders, it had the measured easy direction for 16 and the anisotropy constant within a factor of two for 10, but another order can reverse its sign. r²SCAN has no unique form for spins that can tilt. On 60 random magnets with small cells, in the DFT code but with smearing, older PAW data and coarser k-meshes, the spin–orbit part in its multicollinear form, which we trust less, differed from the projected form's by a median of 21%, and had the other sign for 6."}, "notes": ["The anisotropy is for 0 K, and includes the dipolar energy. We haven't tested the orbital moments against measurements.", "The remaining notes are on the crystal's structure and ground state.", "r²SCAN puts the magnetic metals Cr, Fe and Co too low in energy beside many of their compounds, so one that has been made can seem unstable, most of all where that element is among its competing phases.", "r²SCAN can give a metal moments that are too large, or that the real one lacks, and can choose the wrong order."], "structure": {"cell": {"a": 8.166, "b": 3.726, "c": 7.836, "beta": 107.01}, "sites": [["Cr", "4i", 0.333, 0, 0.781], ["Ni", "2a", 0, 0, 0], ["Ni", "4i", 0.3356, 0, 0.4484], ["Rh", "4i", 0.007, 0, 0.3391], ["Rh", "4i", 0.3361, 0, 0.1129]], "relaxed_in": "r²SCAN", "starting_structure": "a calculated one from the Alexandria database"}, "values": {"anisotropy_constant_MJ_per_m3": 0.12, "anisotropy_energy_meV_per_magnetic_atom": 0.017, "easy_axis": "[0.19 0 1]", "hard_axis": "[1 0 0.10]", "direction_is_clear_of_the_k_point_error": true, "spin_magnetisation_T": 0.15, "orbital_moments_μB": {"spins along [0.19 0 1]": {"Cr": 0.011, "Ni1": 0.065, "Ni2": 0.054, "Rh1": 0.058, "Rh2": 0.051}, "spins along b": {"Cr": 0.009, "Ni1": 0.054, "Ni2": 0.052, "Rh1": 0.048, "Rh2": 0.055}}}, "ground_state": {"method": "r²SCAN", "program": "dft", "energy_above_hull_meV_per_atom": 57, "magnetic_order": "ferrimagnetic"}, "notes_on_the_results": {"notes": ["In the calculated order, spins are parallel out to 2.60 Å, and opposed in all of the Cr–Ni2 pairs at 2.61 Å and in all of the Cr–Ni1 pairs at 2.63 Å. An element's sites are numbered as they come in the structure. The real crystal's pattern can be another.", "Spin–orbit coupling is added to the collinear state by second variation. In r²SCAN the spin moments within atomic spheres are Cr 2.67, Ni1 −0.83, Ni2 −0.76, Rh1 −0.54, Rh2 −0.53 μB. The magnetic atoms are taken to be those of Cr, Ni1 and Ni2.", "The easiest direction is [0.19 0 1]. Spins along b cost 0.0174 meV per magnetic atom more, and along [1 0 0.10], the hardest, 0.0702. The barrier between the first two is K = 0.123 MJ/m³, to within about 0.041 from the k-points and how they are summed.", "In meV per magnetic atom, the energy along b less that along [0.19 0 1] is made of +0.0224 from spin–orbit coupling in second variation with smearing, +0.0002 from removing the smearing and −0.0052 from the dipolar fields between the atoms (without a sample's shape). Half the change in each element's spin–orbit energy is Cr −0.0051, Ni +0.0049, Rh +0.0276. That splits what two elements cause together equally between them, and would add up to the first part if second order were exact.", "Orbital moments are means over a site's atoms, projected on orthogonalised (Löwdin) atomic orbitals, in second variation, and positive where parallel to the atom's spin.", "The anisotropy field 2|K|/M would be 2.02 T and the hardness 2.58, but no field, magnetic hardness or energy product is given as a value where μ₀M is under 0.2 T.", "The dipolar part is summed over the spin density of the run without spin–orbit coupling. It leaves out each atom's field on itself, taking an atom to be all the points that lie nearest to it. With touching spheres as the atoms, it would be −0.0051 meV per magnetic atom, in place of −0.0052.", "In its projected form, r²SCAN sees the spin density only along the direction that is being tested, so a tilt of the spins away from that direction has no exchange field. Symmetry lets the spins cant when they lie along some of these directions. The projected form leaves out the energy of that canting, which can exceed the whole anisotropy, and reverse its sign.", "The finest k-mesh has 10,935 points. The directions' energies are summed on it by tetrahedra, which have no smearing but converge more slowly with the k-mesh. The density, the spin and orbital moments and the elements' shares have a Gaussian smearing of 0.1 eV. The PAW data and the cutoff, of 528 eV, are the defaults of the DFT code."]}, "run_times": {"this_property": ["r²SCAN single point (9 atoms, 405 k-points, spin-polarised): 30 s on 8 vCPUs (Intel Xeon).", "NumPy and SciPy, dipolar sum over the spin density: 4 s on 8 vCPUs (Intel Xeon).", "r²SCAN single point with force-theorem magnetic anisotropy, continued from the converged state, 2 runs (9 atoms, 405 k-points, spin-polarised): 5.9 min (3,240-point k-mesh for the non-self-consistent bands) and 14 min (10,935-point k-mesh for the non-self-consistent bands) on 8 vCPUs (Intel Xeon).", "Together these used 2.7 vCPU-hours."]}}